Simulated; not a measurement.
{"formula": "Ca4Rh4Si3", "space_group": "C2/c", "property": "relaxed structure and formation energy", "method": {"name": "r²SCAN", "program": "dft", "known_error": "On alloys and other crystals with few anions or none in our tests, it missed measured formation enthalpies by 0.05 eV per atom and volumes by 1.5% on average. Its competing phases and elements may have used any of our builds. Put on one zero, their energies agreed within 0.13 meV per atom in nine of ten, but about one magnetic run in fifty ended in another state."}, "notes": ["A learned potential took the relaxation's first steps, and DFT finished it. No distortion of lower symmetry was looked for, except any that an order of spins or orbitals brings, so the crystal may be unstable against one.", "The hull is built from a list of measured and predicted phases of these elements, in the same method. Most of those were relaxed by a learned potential and then loosely by DFT, which in a few left the potential's cell as it was.", "In our tests the cohesive energies of 22 transition metals missed by 0.4 eV per atom on average, and a compound carries its elements' errors in proportion.", "The states at the Fermi level are averaged over about 0.1 eV.", "A label such as Ca1 counts that element's sites, in the structure's order.", "The formation energy is relative to fcc Ca, fcc Rh and diamond Si.", "Our list of phases has no other structure of this formula, so none was compared."], "structure": {"cell": {"a": 20.528, "b": 5.725, "c": 7.523, "beta": 107.68}, "sites": [["Ca", "8f", 0.0684, 0.1356, 0.1687], ["Ca", "8f", 0.1711, 0.3786, 0.9137], ["Rh", "8f", 0.0612, 0.3611, 0.527], ["Rh", "8f", 0.2212, 0.1334, 0.3162], ["Si", "4e", 0, 0.5887, 0.25], ["Si", "8f", 0.1745, 0.14, 0.5663]], "relaxed_in": "r²SCAN", "before_relaxation": {"source": "a guess, made by putting other elements into another crystal's structure, and relaxing or resizing it with learned potentials", "space_group": "C2/c", "cell": {"a": 20.415, "b": 5.745, "c": 7.55, "beta": 108.16}, "sites": [["Ca", "8f", 0.0687, 0.1371, 0.1668], ["Ca", "8f", 0.1712, 0.3789, 0.9097], ["Rh", "8f", 0.0623, 0.357, 0.5269], ["Rh", "8f", 0.2212, 0.1303, 0.314], ["Si", "4e", 0, 0.5861, 0.25], ["Si", "8f", 0.1744, 0.141, 0.5634]]}}, "values": {"formation_energy_eV_per_atom": -0.848, "energy_above_hull_meV_per_atom": 0, "cohesive_energy_eV_per_atom": 4.86, "band_gap_eV": 0.0, "states_at_fermi_level_per_eV_per_atom": 0.49, "unenhanced_sommerfeld_coefficient_mJ_per_K2_per_mol_of_atoms": 1.15, "density_g_per_cm3": 5.17, "volume_Å3_per_atom": 19.15, "magnetic_order": "none", "dimensions_of_bonding": 3, "is_polar": false, "nearest_neighbours_Å": {"Rh–Si": 2.36, "Ca–Rh": 2.9}, "neighbours": {"Ca1": "5 Rh at 2.92 to 3.06 Å, 5 Si at 2.97 to 3.56 Å and 4 Ca at 3.39 to 3.64 Å", "Ca2": "7 Rh at 2.90 to 3.26 Å, 5 Si at 2.97 to 3.47 Å and 3 Ca (1 at 3.43, 1 at 3.54 and 1 at 3.64 Å)", "Rh1": "3 Si (1 at 2.40, 1 at 2.46 and 1 at 2.58 Å), 1 Rh at 2.90 Å and 6 Ca at 2.92 to 3.09 Å", "Rh2": "3 Si (1 at 2.36, 1 at 2.41 and 1 at 2.43 Å), 6 Ca at 2.90 to 3.26 Å and 1 Rh at 2.97 Å", "Si1": "4 Rh (2 at 2.40 and 2 at 2.46 Å) and 8 Ca at 3.10 to 3.56 Å", "Si2": "4 Rh at 2.36 to 2.58 Å and 5 Ca at 2.97 to 3.18 Å [1 more Ca at 3.47 Å]"}, "shortest_distances_of_other_pairs_Å": {"Si–Si": 3.75}, "lowest_mixture_of_other_formulas": [{"formula": "Ca2Rh2Si", "space_group": "C2/c", "share_of_atoms": 0.455, "formation_energy_eV_per_atom": -0.775, "structure_is_by_analogy": true}, {"formula": "Ca3Rh2Si2", "space_group": "Pbcm", "share_of_atoms": 0.318, "formation_energy_eV_per_atom": -0.804, "structure_is_from": "Alexandria"}, {"formula": "CaRh2Si2", "space_group": "I4/mmm", "share_of_atoms": 0.227, "formation_energy_eV_per_atom": -1.046, "structure_is_from": "the Materials Project"}], "energy_above_that_mixture_meV_per_atom": -2}, "notes_on_the_results": {"notes": ["The relaxed crystal is itself among the listed phases, one built by analogy with a form of Ce₄Rh₄Si₃.", "No lower state came from starting with parallel or opposed spins."]}, "run_times": {"relaxation_and_ground_state": ["The learned potential PET-MAD, first guess at the structure, which DFT may not use (22 atoms): 15 s on 4 vCPUs (Intel Xeon).", "r²SCAN single point (22 atoms, 24 k-points, spin-polarised): 39 s on 4 vCPUs (Intel Xeon).", "r²SCAN single point, 12 runs: from 7 s (22 atoms, 80 k-points, light settings) to 31 s (22 atoms, 80 k-points, spin-polarised, light settings) on 16 vCPUs (AMD EPYC), summing to 3.5 min.", "r²SCAN relaxation (22 atoms, 120 k-points, 5 steps): 21 s on 16 vCPUs (AMD EPYC).", "r²SCAN single point with band energies (22 atoms, 120 k-points, bands at 164 k-points): 34 s on 16 vCPUs (AMD EPYC).", "Together these used 73 vCPU-minutes."]}}